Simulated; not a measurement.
{"material": "amorphous SiO₂/largely crystalline HfO₂ with an oxide layer of 50% Ge and 50% Li, at 3.6×10¹⁴ cations/cm²", "family": "thinner and thicker dipole layers between amorphous silica and largely crystalline hafnia", "design": {"dopant": "Li", "codopant": "Ge", "share": 50, "cations": 4}, "added_cations_1e14_per_cm2": {"Ge": 1.81, "Li": 1.81}, "method": "Learned potentials made this structure. NEP89 quenched the two films, and PET-MAD relaxed them, and then, with every mass set to 25 u, melted the middle of the stack at 5000 K, held it at 3200 K for 4.5 ps, cooled it to 1400 K in 9 ps and then to 100 K, and relaxed it. r²SCAN at 500 eV (PAW, Γ point, dipole correction) then relaxed it for up to 12 steps, towards 0.12 eV/Å. Atoms tagged 0 stayed where the potentials put them, and those tagged 2 moved as one body. The undoped stacks' and crystalline oxides' values were calculated beforehand in the DFT code, with the same PAW files. A threshold shift is the vacuum step of a blank, which is the same stack with a layer of HfO₂, less this stack's. The blank's layer has as many cations as this one. What HSE06 adds to the blank is taken from a blank with eight. No cell was tested for whether bonds still join the silica to the hafnia.", "check_against_measurements": "At this dose the method failed its check. With La, Al and Y, mean shifts from the blank were 0.165 V off, where predicting no shift gives 0.166, though the three came out in the measured order. From the stack with no layer, which wasn't the check's zero, they were 0.05 V off. The measured values were interpolated or scaled from other doses, and the other elements and quantities are unchecked at this one. No measured shift was compared for Ge. No measured shift was compared for Li.", "limits": "There is no silicon channel, gate metal or fixed charge, and the layer was put at the interface by hand. The potentials have no explicit long-range electrostatics. PET-MAD's energies favour large dipoles more than r²SCAN's do, so it probably exaggerates differences between layers. The slab's free faces can set its gap. The melt's height is fixed by an assumed volume for each oxide, which the added thickness mostly repeats.", "note": "This is one small glass. Its step scatters from glass to glass by 0.6 to 1.2 V, depending on the layer, so only the mean of many is a prediction. A state's shares are as the DFT code divides it among the atoms, and another division would give other shares.", "zero_of_the_shifts": "The blank only adds HfO₂ to HfO₂, which should shift nothing, yet its vacuum step lies 0.21 ± 0.05 V from that of the stack with no layer, for an unknown cause. So the zero of these shifts is unsure by about that much, and those from the blank were mostly more negative than the measured ones.", "threshold_shift_of_all_cells_V": {"mean": -0.476, "standard_error": 0.076, "cells": 126, "mean_from_the_stack_with_no_layer": -0.257}, "r2SCAN": {"vacuum_step_hafnia_less_silica_eV": -1.15, "slab_gap_eV": 3.926, "highest_filled_state_shares": {"O": 0.93, "Si": 0.05, "Hf": 0.0, "Ge": 0.0, "Li": 0.02}, "lowest_empty_state_shares": {"O": 0.56, "Si": 0.02, "Hf": 0.27, "Ge": 0.14, "Li": 0.0}, "threshold_shift_V": -0.728, "largest_force_left_eV_per_angstrom": 0.103, "dopants": {"Ge": {"effective_coordination_number": 3.97, "oxygen_bond_angstrom": 1.762, "share_of_its_oxygens_on_Si": 0.29, "share_of_its_oxygens_on_Hf": 0.57}, "Li": {"effective_coordination_number": 1.71, "oxygen_bond_angstrom": 1.831, "share_of_its_oxygens_on_Si": 1.0, "share_of_its_oxygens_on_Hf": 0.0}}, "Si_O_Si_bridges": 43, "oxygens_on_one_Si": 10, "O_O_bonds": 0}, "structure_from_the_learned_potentials": {"cell_angstrom": [10.5, 10.5, 28.0], "elements": "O Si Si O O Si Si O O Si O O O O O O Si Si O O O O O Si O O O O O Si O O Si Si Si O O O O O Si O Si O O Si O Si O O O O O O Si Si Si O Si O Si O O O O O Si Si Si O O O O O Hf O O O O O Hf O Hf O Hf O O O O Hf O O O O O Hf O Hf Hf O Hf O O Hf Hf O O O O Hf O O Hf O O Hf Hf O Hf Hf O Hf Hf O O O Hf O O O O Hf O Hf O O Hf Hf O O O O O O O Ge Li Ge O O O Li O", "tags": "100010010110110111110011000011111010011100101100100110011100101100100111222212212121221211222221122221211212112212211212111111212112211222111111111111111", "positions_angstrom": [[0.987, 5.126, 9.945], [0.858, 0.258, 6.872], [0.683, 7.931, 6.525], [0.767, 7.976, 8.155], [8.212, 3.601, 13.608], [5.648, 7.048, 6.779], [1.409, 3.101, 6.938], [6.295, 2.025, 14.304], [6.904, 7.275, 5.727], [3.444, 9.571, 13.962], [8.844, 5.503, 11.971], [8.52, 2.298, 8.4], [2.885, 1.414, 18.725], [4.567, 5.911, 13.584], [2.857, 6.079, 8.244], [0.661, 8.007, 12.143], [3.0, 5.682, 13.227], [7.24, 3.267, 14.848], [8.527, 7.936, 11.428], [2.146, 8.63, 10.147], [10.346, 3.455, 6.679], [1.143, 9.414, 5.991], [2.168, 2.226, 11.531], [9.823, 8.85, 11.658], [4.306, 6.373, 6.123], [8.108, 4.556, 7.178], [7.948, 8.412, 7.812], [8.141, 2.042, 5.927], [9.686, 10.068, 12.673], [7.798, 2.686, 9.794], [6.378, 6.303, 11.12], [0.15, 3.73, 12.645], [5.245, 1.399, 13.237], [8.178, 8.204, 6.191], [5.741, 0.45, 10.58], [1.36, 10.481, 8.395], [1.685, 6.778, 5.997], [4.315, 1.188, 10.176], [6.106, 9.594, 9.753], [2.814, 6.497, 11.806], [8.206, 0.493, 6.48], [6.148, 6.028, 7.927], [9.109, 3.961, 12.304], [6.993, 0.261, 7.575], [2.599, 4.111, 13.262], [2.218, 8.017, 11.637], [1.627, 2.932, 8.525], [8.802, 3.104, 7.004], [10.114, 9.425, 10.148], [5.395, 8.51, 7.508], [6.852, 3.969, 9.43], [8.774, 3.044, 11.011], [3.207, 9.031, 12.45], [9.749, 0.4, 6.995], [2.838, 5.842, 6.65], [3.666, 2.473, 10.966], [7.92, 6.471, 11.04], [4.041, 0.605, 14.042], [6.639, 9.308, 8.244], [1.596, 1.596, 6.304], [1.514, 2.919, 12.874], [2.412, 4.269, 6.365], [5.796, 0.255, 12.2], [6.918, 1.466, 10.246], [9.667, 7.594, 6.001], [8.064, 9.692, 5.486], [2.201, 4.482, 9.234], [0.899, 9.18, 9.246], [7.376, 5.182, 8.496], [8.41, 6.072, 9.429], [1.179, 1.7, 13.885], [3.56, 3.903, 10.084], [4.374, 6.555, 20.703], [4.044, 8.304, 22.514], [2.896, 10.054, 22.088], [6.853, 4.805, 22.468], [0.421, 6.348, 16.804], [9.298, 8.307, 22.511], [6.896, 10.058, 20.508], [4.344, 8.591, 14.852], [0.232, 1.305, 20.981], [3.256, 2.973, 16.78], [5.489, 4.804, 20.989], [7.986, 8.745, 17.107], [2.899, 3.054, 22.085], [1.601, 4.81, 22.464], [6.212, 4.552, 15.132], [6.902, 6.549, 20.506], [0.347, 3.167, 16.845], [6.921, 9.937, 18.313], [4.372, 3.055, 20.695], [4.37, 10.057, 20.703], [9.623, 6.558, 20.698], [1.6, 1.305, 22.454], [9.297, 4.81, 22.514], [1.571, 10.246, 18.356], [5.07, 6.456, 16.36], [8.152, 6.555, 22.091], [5.487, 1.307, 20.993], [9.295, 1.3, 22.509], [8.15, 3.056, 22.096], [5.664, 1.228, 18.898], [1.646, 3.059, 20.502], [1.827, 3.144, 18.322], [4.642, 4.516, 17.088], [6.902, 3.055, 20.51], [5.622, 4.514, 18.763], [9.622, 3.059, 20.706], [5.732, 2.777, 16.872], [9.658, 1.502, 16.933], [9.616, 10.055, 20.693], [6.856, 8.304, 22.46], [9.559, 4.785, 17.128], [1.646, 10.052, 20.501], [1.651, 6.554, 20.501], [7.051, 2.982, 18.423], [1.257, 7.658, 15.494], [4.041, 1.309, 22.514], [4.537, 8.486, 16.873], [2.899, 6.554, 22.089], [8.425, 6.057, 16.125], [4.354, 1.271, 17.335], [1.632, 6.521, 18.436], [2.984, 4.988, 18.218], [0.49, 4.819, 18.841], [8.13, 1.166, 18.177], [0.237, 4.809, 20.987], [6.995, 7.541, 14.522], [1.603, 8.307, 22.458], [4.676, 2.609, 12.27], [0.79, 8.384, 18.836], [8.15, 10.054, 22.09], [6.853, 1.309, 22.469], [0.098, 0.084, 14.343], [2.664, 7.569, 17.0], [4.043, 4.8, 22.508], [0.236, 8.308, 20.983], [5.485, 8.306, 20.989], [9.866, 8.349, 15.016], [8.414, 4.365, 18.59], [8.21, 3.184, 16.22], [0.374, 1.39, 18.802], [9.069, 0.909, 15.166], [3.219, 10.015, 17.185], [5.495, 8.498, 18.719], [8.347, 7.735, 15.726], [10.341, 6.254, 9.202], [5.82, 6.262, 14.736], [0.499, 10.486, 16.625], [2.026, 6.405, 14.295], [1.908, 9.446, 14.592], [4.945, 5.49, 10.468], [5.694, 10.244, 16.746]]}, "structure_after_r2SCAN": {"cell_angstrom": [10.5, 10.5, 28.0], "elements": "O Si Si O O Si Si O O Si O O O O O O Si Si O O O O O Si O O O O O Si O O Si Si Si O O O O O Si O Si O O Si O Si O O O O O O Si Si Si O Si O Si O O O O O Si Si Si O O O O O Hf O O O O O Hf O Hf O Hf O O O O Hf O O O O O Hf O Hf Hf O Hf O O Hf Hf O O O O Hf O O Hf O O Hf Hf O Hf Hf O Hf Hf O O O Hf O O O O Hf O Hf O O Hf Hf O O O O O O O Ge Li Ge O O O Li O", "tags": "100010010110110111110011000011111010011100101100100110011100101100100111222212212121221211222221122221211212112212211212111111212112211222111111111111111", "positions_angstrom": [[0.911, 5.149, 9.867], [0.858, 0.258, 6.872], [0.683, 7.931, 6.525], [0.767, 7.976, 8.155], [8.166, 3.455, 13.555], [5.648, 7.048, 6.779], [1.409, 3.101, 6.938], [6.098, 2.014, 14.291], [6.904, 7.275, 5.727], [3.196, 9.593, 13.977], [8.56, 5.478, 11.996], [8.52, 2.298, 8.4], [2.41, 1.443, 18.703], [4.381, 6.037, 13.578], [2.857, 6.079, 8.244], [0.55, 7.947, 12.092], [2.852, 5.718, 13.204], [7.065, 3.272, 14.713], [8.441, 7.944, 11.42], [2.128, 8.631, 10.149], [10.346, 3.455, 6.679], [1.143, 9.414, 5.991], [2.055, 2.279, 11.507], [9.745, 8.844, 11.624], [4.306, 6.373, 6.123], [8.108, 4.556, 7.178], [7.948, 8.412, 7.812], [8.141, 2.042, 5.927], [9.643, 10.066, 12.642], [7.776, 2.681, 9.784], [6.227, 6.459, 10.972], [0.071, 3.886, 12.605], [5.061, 1.387, 13.218], [8.178, 8.204, 6.191], [5.661, 0.488, 10.556], [1.36, 10.481, 8.395], [1.685, 6.778, 5.997], [4.244, 1.249, 10.139], [6.059, 9.635, 9.732], [2.732, 6.487, 11.74], [8.206, 0.493, 6.48], [6.148, 6.028, 7.927], [9.006, 3.967, 12.269], [6.993, 0.261, 7.575], [2.502, 4.139, 13.261], [2.112, 8.002, 11.626], [1.627, 2.932, 8.525], [8.802, 3.104, 7.004], [10.085, 9.402, 10.118], [5.395, 8.51, 7.508], [6.852, 3.969, 9.43], [8.788, 3.026, 10.976], [3.042, 9.022, 12.476], [9.749, 0.4, 6.995], [2.838, 5.842, 6.65], [3.566, 2.516, 10.943], [7.777, 6.51, 11.002], [3.829, 0.614, 14.012], [6.639, 9.308, 8.244], [1.596, 1.596, 6.304], [1.388, 2.993, 12.832], [2.412, 4.269, 6.365], [5.636, 0.264, 12.175], [6.868, 1.489, 10.272], [9.667, 7.594, 6.001], [8.064, 9.692, 5.486], [2.152, 4.501, 9.208], [0.899, 9.18, 9.246], [7.376, 5.182, 8.496], [8.375, 6.088, 9.44], [0.995, 1.798, 13.854], [3.479, 3.953, 10.093], [3.865, 6.595, 20.691], [3.535, 8.344, 22.502], [2.387, 10.095, 22.076], [6.344, 4.845, 22.455], [0.094, 6.282, 16.678], [8.788, 8.348, 22.499], [6.387, 10.098, 20.496], [4.053, 8.62, 14.904], [-0.277, 1.345, 20.969], [2.758, 3.024, 16.799], [4.98, 4.844, 20.977], [7.676, 8.959, 17.107], [2.39, 3.095, 22.073], [1.092, 4.85, 22.452], [6.128, 4.598, 14.855], [6.393, 6.589, 20.494], [-0.102, 3.18, 16.85], [6.481, 10.024, 18.312], [3.863, 3.095, 20.683], [3.861, 10.098, 20.691], [9.114, 6.599, 20.686], [1.09, 1.345, 22.442], [8.788, 4.85, 22.502], [1.122, 10.278, 18.344], [4.75, 6.405, 16.336], [7.643, 6.595, 22.079], [4.978, 1.347, 20.98], [8.786, 1.341, 22.497], [7.641, 3.096, 22.084], [5.175, 1.291, 18.878], [1.137, 3.099, 20.489], [1.335, 3.164, 18.323], [4.11, 4.595, 17.168], [6.393, 3.096, 20.498], [5.127, 4.579, 18.8], [9.113, 3.099, 20.694], [5.24, 2.915, 16.858], [9.212, 1.526, 16.898], [9.107, 10.095, 20.681], [6.346, 8.345, 22.448], [9.103, 4.819, 17.119], [1.137, 10.092, 20.488], [1.142, 6.595, 20.489], [6.559, 3.044, 18.418], [0.953, 7.629, 15.424], [3.532, 1.35, 22.501], [4.142, 8.491, 16.896], [2.39, 6.594, 22.077], [7.998, 6.233, 16.307], [3.888, 1.319, 17.312], [1.144, 6.554, 18.408], [2.486, 4.999, 18.313], [-0.03, 4.882, 18.818], [7.651, 1.254, 18.142], [-0.272, 4.849, 20.974], [6.698, 7.65, 14.575], [1.094, 8.347, 22.446], [4.535, 2.62, 12.272], [0.313, 8.413, 18.784], [7.641, 10.094, 22.078], [6.344, 1.349, 22.456], [-0.104, 0.206, 14.343], [2.292, 7.534, 16.998], [3.534, 4.841, 22.496], [-0.273, 8.349, 20.971], [4.976, 8.346, 20.977], [9.578, 8.373, 15.048], [7.923, 4.405, 18.56], [7.866, 3.214, 16.173], [-0.113, 1.401, 18.794], [8.782, 0.97, 15.078], [2.812, 9.999, 17.25], [5.097, 8.524, 18.71], [8.029, 7.878, 15.774], [10.279, 6.311, 9.174], [5.627, 6.274, 14.761], [0.172, 10.599, 16.573], [1.806, 6.443, 14.204], [1.646, 9.477, 14.579], [4.597, 5.932, 10.517], [5.256, 10.298, 16.757]]}, "run_times": ["melt and quench of 2 cells with the learned potential PET-MAD, 64 runs (153 atoms): 1,897 to 5,195 s each on 4 vCPUs (AMD EPYC, Intel Xeon).", "r²SCAN relaxation, 127 runs (153 atoms): 91 to 842 s each on 16 vCPUs (AMD EPYC, Intel Xeon).", "HSE06 single point, 4 runs (153 atoms): 380 to 517 s each on 16 vCPUs (AMD EPYC)."]}